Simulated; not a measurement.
{"formula": "CaCuAg", "space_group": "P2_1/c", "property": "plasma frequency and Fermi velocity", "method": {"name": "r²SCAN", "program": "The DFT code and BoltzTraP2 26.3.1", "known_error": "In our tests on 28 metals, its plasma frequencies missed the measured ones by 13% in the median and were mostly too high, most of all in the magnets Fe and FeSn, at 1.7 and 2.6 times the measured."}, "notes": ["BoltzTraP2 interpolated the bands from 1743 irreducible k-points. The sums over the Fermi surface are at 300 K, without spin–orbit coupling. The plasma frequency is Drude's, unscreened. All electrons are taken to have one mean free path λ, which isn't calculated. Correlations that make electrons heavier are left out."], "values": {"plasma_frequency_eV": 4.38, "rms_fermi_velocity_1e5_m_per_s": 5.99, "resistivity_times_mean_free_path_1e-16_ohm_m2": 16.2, "lowest_plasma_frequency_eV": 3.93, "highest_plasma_frequency_eV": 4.75, "resistivity_times_mean_free_path_along_best_axis_1e-16_ohm_m2": 13.5, "resistivity_times_mean_free_path_along_worst_axis_1e-16_ohm_m2": 20.2}, "structure": {"cell": {"a": 6.065, "b": 5.554, "c": 7.901, "beta": 112.29}, "sites": [["Ca", "4e", 0.194, 0.1163, 0.3757], ["Cu", "4e", 0.1803, 0.6126, 0.5256], ["Ag", "4e", 0.4044, 0.5992, 0.2967]], "relaxed_in": "r²SCAN", "starting_structure": "a calculated one from the Alexandria database"}, "ground_state": {"method": "r²SCAN", "program": "dft", "energy_above_hull_meV_per_atom": 49, "magnetic_order": "none"}, "notes_on_the_results": {"notes": ["The plasma frequency is 4.75 eV normal to the bc plane, 4.42 along c and 3.93 along b, with a root mean square of 4.38. On their own k-mesh, these sums have 0.42 states per eV and atom at the Fermi level.", "The resistivity times λ is 13.5 × 10⁻¹⁶ Ω m² at 8° from a, 16.3 at 8° from the normal to the ab plane and 20.2 along b, with a harmonic mean of 16.2."]}, "run_times": {"this_property": ["r²SCAN single point with band energies, 9 runs (12 atoms, 180 k-points): from 13 s (bands at 88 k-points) to 40 s (bands at 320 k-points) on 16 vCPUs (AMD EPYC), summing to 4.1 min.", "BoltzTraP2, band interpolation and Boltzmann transport, 4 runs (12 atoms, 5 bands): from 4 s (88 irreducible k-points) to 14 s (1,743 irreducible k-points) on 4 vCPUs (Intel Xeon), summing to 28 s.", "Together these used 68 vCPU-minutes."]}}